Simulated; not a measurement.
{"formula": "Mn6ZnGeN2", "space_group": "P4/mmm", "property": "relaxed structure and formation energy", "method": {"name": "r²SCAN", "program": "dft", "known_error": "On magnetic metals in our tests, it missed measured formation enthalpies by 0.08 eV per atom and volumes by 2% on average. Its competing phases and elements may have used any of our builds. Put on one zero, their energies agreed within 0.13 meV per atom in nine of ten, but about one magnetic run in fifty ended in another state."}, "notes": ["A learned potential took the relaxation's first steps, and DFT finished it. No distortion of lower symmetry was looked for, except any that an order of spins or orbitals brings, so the crystal may be unstable against one.", "The hull is built from a list of measured and predicted phases of these elements, in the same method. Most of those were relaxed by a learned potential and then loosely by DFT, which in a few left the potential's cell as it was.", "In our tests the cohesive energies of 22 transition metals missed by 0.4 eV per atom on average, and a compound carries its elements' errors in proportion.", "The states at the Fermi level are averaged over about 0.1 eV.", "A label such as Mn1 counts that element's sites, in the structure's order.", "Our list of phases has no other structure of this formula, so none was compared.", "r²SCAN can give a metal moments that are too large, or that the real one lacks, and can choose the wrong order.", "r²SCAN's large moments on Mn made several metals' volumes over 5% too large in our tests."], "caution": "Some of these results are doubtful; see the notes after them.", "values": {"formation_energy_eV_per_atom": -0.382, "energy_above_hull_meV_per_atom": 0, "cohesive_energy_eV_per_atom": 3.81, "band_gap_eV": 0.0, "states_at_fermi_level_per_eV_per_atom": 0.36, "unenhanced_sommerfeld_coefficient_mJ_per_K2_per_mol_of_atoms": 0.85, "density_g_per_cm3": 6.54, "volume_Å3_per_atom": 12.59, "magnetic_order": "ferrimagnetic", "kind_of_order_is_decided_in_this_method": true, "net_moment_μB_per_formula_unit": 0.13, "dimensions_of_bonding": 3, "is_polar": false, "nearest_neighbours_Å": {"Mn–N": 1.93, "Mn–Ge": 2.79, "Mn–Zn": 2.81}, "neighbours": {"Mn1": "2 N at 1.93 Å (180° apart), 8 Mn at 2.81 Å and 4 Zn at 2.84 Å", "Mn2": "2 N at 1.96 Å (180° apart), 8 Mn at 2.79 Å and 4 Ge at 2.84 Å", "Mn3": "2 N at 2.01 Å (178° apart), 8 Mn (2 at 2.79, 2 at 2.81 and 4 at 2.84 Å), 2 Ge at 2.79 Å and 2 Zn at 2.81 Å", "Zn": "12 Mn (8 at 2.81 and 4 at 2.84 Å) [cuboctahedron]", "Ge": "12 Mn (8 at 2.79 and 4 at 2.84 Å) [cuboctahedron]", "N": "6 Mn (1 at 1.93, 1 at 1.96 and 4 at 2.01 Å) [NMn₆ octahedron]"}, "shortest_distances_of_other_pairs_Å": {"Zn–Ge": 3.89}, "lowest_mixture_of_other_formulas": [{"formula": "Mn3GeN", "space_group": "Cmcm", "share_of_atoms": 0.5, "formation_energy_eV_per_atom": -0.401, "structure_is_by_analogy": true}, {"formula": "Mn3ZnN", "space_group": "Pm-3m", "share_of_atoms": 0.5, "formation_energy_eV_per_atom": -0.362, "structure_is_from": "the Materials Project"}], "energy_above_that_mixture_meV_per_atom": 0}, "structure": {"cell": {"a": 4.021, "c": 7.786}, "sites": [["Mn", "1a", 0, 0, 0], ["Mn", "1b", 0, 0, 0.5], ["Mn", "4i", 0, 0.5, 0.2522], ["Zn", "1c", 0.5, 0.5, 0], ["Ge", "1d", 0.5, 0.5, 0.5], ["N", "2g", 0, 0, 0.248]], "relaxed_in": "r²SCAN", "before_relaxation": {"source": "a calculated one, made by putting other elements into a structure from the Materials Project or the Crystallography Open Database and relaxing it with the learned potential PET-OMat", "space_group": "P4/mmm", "cell": {"a": 3.778, "c": 7.699}, "sites": [["Mn", "1a", 0, 0, 0], ["Mn", "1b", 0, 0, 0.5], ["Mn", "4i", 0, 0.5, 0.2669], ["Zn", "1c", 0.5, 0.5, 0], ["Ge", "1d", 0.5, 0.5, 0.5], ["N", "2g", 0, 0, 0.2478]]}}, "notes_on_the_results": {"notes": ["The formation energy is relative to antiferromagnetic δ-Mn (lower in r²SCAN than its usual form), hcp Zn, diamond Ge and N₂ molecules.", "A non-collinear magnetic order, of which none was calculated, is likely to be lower.", "In its magnetic order, a distortion strains the crystal by up to 0.7% and shifts atoms by up to 0.09 Å, which is averaged out in the structure that is given. Before that averaging, half of Mn3 has 2 N at 2.03 Å and half has 2 N at 2.00 Å."]}, "run_times": {"relaxation_and_ground_state": ["r²SCAN single point (10 atoms, 100 k-points, spin-polarised): 3.9 min on 4 vCPUs (Intel Xeon 6975P-C).", "r²SCAN relaxation, 3 runs (10 atoms, spin-polarised): from 11 s (294 k-points, 5 steps) to 22 s (810 k-points, 5 steps) on 16 vCPUs (AMD EPYC), summing to 49 s.", "r²SCAN relaxation, 5 runs (spin-polarised): from 31 s (10 atoms, 294 k-points, 6 steps) to 78 s (20 atoms, 150 k-points, 6 steps) on 4 vCPUs, summing to 4.5 min.", "r²SCAN single point, 26 runs (spin-polarised): from 6 s (10 atoms, 294 k-points, light settings) to 62 s (20 atoms, 150 k-points, light settings) on 4 vCPUs, summing to 9.5 min.", "r²SCAN single point with band energies (10 atoms, 700 k-points, bands at 296 k-points, spin-polarised): 20 s on 16 vCPUs (AMD EPYC).", "Together these used 90 vCPU-minutes."]}}